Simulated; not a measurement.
{"material": "amorphous Ga₄₁Sn₃₈Zn₂₁ oxide", "nominal_atomic_percent": {"Ga": 15.86, "O": 61.32, "Sn": 14.7, "Zn": 8.12}, "how_its_cells_were_made": "The learned potential PET-MAD-S 1.6 cooled 6 melts of about 101 atoms (starting temperature 3400 to 3800 K) at 76 to 83 K/ps, with its pressure corrected to DFT's, to 45% of their starting temperature, and then to 300 K in a few ps. VASP, in r²SCAN+rVV10 without spin, then relaxed each glass's atoms and volume at 0 K. Springs kept the hot anions from pairing. So fast a quench leaves more disorder than a real glass has, and the composition may really crystallise or unmix.", "cell": "Number 5 of 6. One cell's values scatter about the glass's.", "atoms_in_the_cell": {"Ga": 16, "O": 63, "Sn": 15, "Zn": 9}, "structure": {"method": "A learned potential's quench, last relaxed in r²SCAN+rVV10 by our DFT code.", "cubic_cell_side_angstrom": 10.807, "positions_angstrom": {"Ga": [[4.04, 0.73, 6.99], [4.61, 3.58, 7.64], [5.27, 6.82, 7.98], [6.3, 9.74, 8.1], [1.81, 7.8, 1.05], [6.96, 7.67, 3.03], [0.11, 3.58, 2.79], [3.85, 2.83, 1.49], [5.1, 8.77, 5.38], [4.25, 6.16, 2.21], [7.46, 4.8, 8.03], [6.95, 3.19, 0.25], [9.3, 8.5, 0.61], [10.04, 6.53, 2.62], [4.98, 10.21, 2.22], [5.67, 8.3, 0.08]], "O": [[5.86, 6.22, 3.14], [3.41, 2.54, 3.17], [1.82, 6.35, 10.72], [5.45, 2.27, 0.8], [1.11, 3.52, 4.26], [7.13, 3.35, 9.19], [3.64, 8.99, 4.38], [5.77, 4.87, 7.02], [7.48, 8.65, 10.46], [5.06, 10.02, 6.73], [2.74, 1.88, 0.3], [3.06, 3.67, 6.6], [9.88, 3.76, 10.01], [0.57, 6.38, 8.32], [0.6, 0.65, 10.19], [3.57, 6.09, 8.36], [6.76, 6.3, 8.98], [10.67, 2.03, 1.73], [0.93, 1.28, 7.53], [8.8, 6.0, 7.38], [5.13, 7.12, 6.14], [9.08, 9.78, 3.96], [8.17, 3.47, 6.78], [1.74, 4.12, 9.31], [5.41, 2.02, 7.05], [3.5, 0.67, 8.76], [5.73, 8.55, 1.99], [5.73, 0.29, 3.68], [2.46, 9.28, 0.14], [0.05, 7.84, 1.53], [5.33, 10.34, 0.37], [4.65, 6.73, 0.35], [3.17, 0.91, 5.41], [7.72, 0.36, 6.46], [2.76, 7.23, 2.47], [9.87, 9.04, 9.53], [1.73, 9.4, 8.09], [8.02, 1.7, 0.46], [10.74, 5.07, 1.7], [7.45, 4.23, 1.65], [10.11, 6.57, 4.5], [1.97, 6.49, 6.08], [7.62, 5.31, 4.73], [6.77, 8.74, 4.57], [0.87, 10.2, 2.41], [9.46, 3.78, 3.97], [5.84, 3.38, 4.39], [8.49, 7.43, 2.14], [1.16, 8.78, 5.04], [7.38, 8.5, 7.45], [3.77, 5.53, 4.21], [5.01, 8.55, 9.02], [3.58, 4.63, 1.29], [6.54, 0.48, 9.04], [8.24, 1.46, 3.52], [0.14, 4.06, 6.62], [3.28, 10.8, 2.47], [10.09, 8.92, 6.96], [9.34, 6.65, 10.35], [9.13, 10.31, 1.18], [0.43, 0.79, 4.49], [4.38, 3.6, 9.44], [9.21, 1.09, 8.76]], "Sn": [[0.1, 5.41, 10.26], [10.71, 10.5, 8.33], [1.92, 0.22, 0.95], [9.83, 1.9, 10.57], [1.76, 4.98, 7.41], [2.11, 10.41, 4.21], [1.02, 7.92, 7.03], [3.49, 5.27, 10.18], [7.52, 1.83, 7.78], [8.52, 7.59, 8.75], [7.45, 10.7, 4.6], [9.4, 4.95, 5.7], [7.58, 3.48, 3.44], [9.96, 0.41, 2.86], [5.62, 5.4, 5.03]], "Zn": [[2.58, 7.26, 4.4], [3.29, 9.47, 9.19], [2.89, 3.89, 4.44], [9.98, 8.5, 4.99], [4.86, 1.21, 10.07], [7.39, 10.69, 0.12], [1.97, 2.07, 9.09], [0.7, 2.25, 5.81], [4.68, 1.78, 4.33]]}}, "density": {"method": "The volume that VASP's r²SCAN+rVV10 gave after the learned potential's quench.", "known_error": "It was 4% from the measured density (root mean square) in 45 oxide glasses and dense films.", "g_per_cm3": 5.91}, "thermal_conductivity": {"method": "Calculated by the harmonic theory of Allen and Feldman, in r²SCAN+rVV10 without spin, by our plane-wave PAW DFT code. That relaxed the cell's atoms again at its volume, to 0.003 eV/Å, and found its force constants by perturbation theory, at 500 eV and Γ. They were interpolated to 4×4×4 wavevectors, with the long-ranged forces of the Born charges. A mode's diffusivity sums its couplings to the others by the heat flux, and we gave that sum's delta function a Gaussian's standard deviation of 1 meV, which is four spacings of the lower half of the modes. The modes have Bose–Einstein statistics, and the structure is frozen at every temperature. Anharmonicity, the long free paths of sound waves, any electrons' heat and a film's interfaces are left out.", "known_error": "It usually reads low, and it failed its check on films. For about 55 bulk oxide glasses at room temperature, it gave a median 0.8 of the measured value, and 0.65 to 1.1 for eight in ten. About a quarter of those were measured as diffusivities, which we multiplied by our own heat capacities. For 19 oxide and nitride films the median was 0.8 too, but that range was 0.5 to 1.6, and it predicted the changes between one laboratory's films no better than assuming none. In–Zn and In–Ga–Zn oxides read 0.45 to 0.75, and no oxide of Hf or Zr could be checked. Other temperatures are nearly unchecked, and the cold values can be much lower still, as Si₃N₄'s was at 100 K.", "at_300_k_w_per_m_k": 0.845, "along_x_y_and_z_at_300_k_w_per_m_k": [0.823, 0.849, 0.862], "by_temperature_w_per_m_k": {"100 K": 0.484, "150 K": 0.633, "200 K": 0.731, "250 K": 0.798, "300 K": 0.845, "400 K": 0.902, "500 K": 0.933, "600 K": 0.952}}, "dielectric_response": {"method": "Perturbation theory in r²SCAN+rVV10 by our DFT code, on a shifted 2×2×2 mesh, with the ions' part from the harmonic modes at Γ. One soft mode can dominate that part in a cell.", "known_error": "These weren't themselves checked against measurements. In 356 oxide cells both constants were a median 2% above those of a method in VASP, whose static constant erred by about 25% against measured oxides. That one was 1.6 to 1.8 times too high for five of nine films with much La or Zr, and only 0.4 to 0.6 of the four highest measured constants, those of Nb₂O₅, SrTa₂O₆, LaLuO₃ and a bismuth borate.", "electronic_dielectric_constant": 4.04, "static_dielectric_constant": 14.1, "mean_born_charges_e": {"Ga": 2.97, "O": -2.03, "Sn": 4.02, "Zn": 2.22}}, "run_times": ["r²SCAN+rVV10 relaxation, perturbation theory with a field and Allen–Feldman sums in our DFT code (103 atoms): 786 s on 16 vCPUs (AMD EPYC)."]}